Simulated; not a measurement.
{"fragment": "CCHCHCHCHC", "formula": "C6H4", "face": "Rh(111)", "about": "Part of a network of reactions for the thermal atomic layer deposition of Rh on itself. The slab was cut from the crystal at rev-vdW-DF2's lattice (a = 3.811 Å), and is 6.6 Å thick, with its lowest 50% of atoms held. In rev-vdW-DF2's tests of this slab with Cl, CO and an adatom, a finer k-mesh than the energies' moved an energy of adsorption by up to 0.01 eV (0.6%), a wider cell (where the site was the same) by 0.04 eV (2.1%), and more held layers by 0.06 eV (3.0%), where the percentages are of those energies' mean size. The clean slab has no moment in rev-vdW-DF2, but r²SCAN+rVV10 has a magnetic state that is 3 meV an atom lower, which isn't used.", "method": "Plane-wave PAW DFT. rev-vdW-DF2 made the structures and vibrations, from starts that learned potentials proposed, and r²SCAN+rVV10, optB88-vdW and RPBE are single points on those structures. optB88-vdW is close kin to rev-vdW-DF2, so their agreement shows little, and RPBE has no dispersion, so it binds large fragments too weakly. A star marks what is adsorbed. Each fragment is alone in its cell on a clean face, where a film that grows is crowded and rough. Energies are electronic, with no zero-point energy unless they say so. The slab is Rh64, with its lowest 32 atoms held, in a cell of 1.01 nm² by 25 Å, with a dipole correction. Its k-mesh is 2×2 shifted for structures and 3×3 shifted for energies, which are extrapolated from a Gaussian smearing of 0.2 eV. Each energy had a search for lower electronic states. rev-vdW-DF2's also tested for a magnet, and the other methods have spin only where it found one. Free molecules and solids were relaxed in rev-vdW-DF2 too, in cells and meshes of their own, and each method has one cutoff for them and the slab. Atoms count as bonded within 1.22 times the sum of their covalent radii plus 0.1 Å, and hollows of different stacking aren't told apart. Wavenumbers are with the slab held still, so by the reduced mass the stretch of a bond to one of its atoms is too low, by up to about half where that atom is much the lighter.", "search": "The learned potential PET-MAD relaxed 112 starts, which were made by docking it at random sites. It then tried 96 changes to the lowest. Another learned potential relaxed 144 more starts. DFT relaxed 5 of the proposed structures.", "known_errors": ["Against 9 binding energies of H, O and small molecules on Ru, Rh and Ir, derived from measurements, the mean absolute error was 0.33 eV (29% of the mean size) in rev-vdW-DF2, 0.49 (43%) in r²SCAN+rVV10, 0.33 (29%) in optB88-vdW and 0.29 (25%) in RPBE. In rev-vdW-DF2, all of them were too strong. RPBE's error is mostly that of NH₃ and two alkanes, which it binds too weakly or not at all. In rev-vdW-DF2, 7 differences between them of over 0.2 eV (0.61 on average) were 25% off, and 100% had the right sign. So rev-vdW-DF2 missed our pass mark (0.2 eV and 25%, with differences under 50% off and 85% right in sign). Trends between faces are barely tested. No measured case had a halogen, a precursor or a large ligand, or was on Mo or a compound.", "A random 75 early fragments were searched again, about three times as hard and from another seed. In rev-vdW-DF2 that found a state over 0.1 eV lower (3% of a mean formation energy) in 6 of them, by at most 0.8 eV. The larger ones among them had had about 50 to 65 starts on PET-MAD, where later ones have 112."], "first_starts_that_became_something_else_on_PET-MAD": {"cyclo[CCCHCHCHCH]*": 2, "cyclo[CCH(CHCHC)CH]*": 1, "CHCCHCHCHC*": 1}, "formation_energy_eV": {"reaction": "6 CH4(g) → CCHCHCHCHC* + 10 H2(g)", "rev-vdW-DF2": 5.46, "r²SCAN+rVV10": 6.0, "optB88-vdW": 5.63, "RPBE": 7.67, "range": "2.21 eV, 36% of their mean size (0.54 eV without RPBE)", "signs": "agree"}, "in_rev-vdW-DF2": {"bonded": "C to 3 Rh (×2); C to 1 Rh (×4)", "bonds_to_the_slab_Å": {"C1–Rh(s)": [1.97, 1.97, 2.04], "C2–Rh(s)": [2.21], "C4–Rh(s)": [2.23], "C6–Rh(s)": [2.22], "C8–Rh(s)": [2.21], "C10–Rh(s)": [1.97, 1.97, 2.06]}, "own_bonds_Å": {"C1–C2": 1.42, "C2–C4": 1.47, "C4–C6": 1.44, "C6–C8": 1.47, "C8–C10": 1.41}, "bader_charge_e": -0.63, "bader_charges_e": {"C1": -0.33, "C2": -0.05, "C4": -0.06, "C6": -0.06, "C8": -0.05, "C10": -0.33}, "work_function_eV": {"clean": 5.43, "with_it": 4.66}, "d_band_centre_of_the_bonded_atoms_when_clean_eV": -1.77, "largest_move_of_a_slab_atom_Å": 0.27, "wavenumbers_cm-1": "178 222 268 320 362 373 458 470 501 511 515 634 763 772 797 802 848 941 993 1165 1175 1206 1333 1350 1372 1406 3015 3018 3028 3038", "poses_and_their_eV_above_it_on_the_structures_mesh": [["C to 3 Rh (×2); C to 1 Rh (×4)", 0.0], ["C to 3 Rh (×2); C to 1 Rh (×4)", 0.02], ["C to 3 Rh (×2)", 0.31], ["C to 3 Rh (×2)", 0.33], ["C to 3 Rh (×2); C to 1 Rh (×2)", 0.41]], "structure_Å": "C1 0.00 0.00 1.27; C2 -1.10 -0.20 2.14; H3 -1.13 -1.08 2.80; C4 -2.18 0.78 2.30; H5 -3.06 0.34 2.78; C6 -2.19 2.21 2.30; H7 -3.08 2.64 2.79; C8 -1.11 3.21 2.16; H9 -1.16 4.07 2.83; C10 0.00 3.01 1.31; Rh(s) -1.38 -0.87 0.04; Rh(s) 0.07 1.52 0.02; Rh(s) 1.38 -0.85 0.14; Rh(s) -2.73 1.51 0.27; Rh(s) -1.39 3.86 0.06; Rh(s) 1.38 3.83 0.17"}, "run_times": ["a search for a fragment's poses with the learned potential PET-MAD (74 atoms): 616 s on 16 vCPUs (AMD EPYC).", "relaxations with a learned potential, and not DFT (74 atoms): 16 s on one shared H100.", "rev-vdW-DF2 relaxation of a slab, 6 runs (64 to 74 atoms): 27 to 361 s each on 16 vCPUs (AMD EPYC).", "rev-vdW-DF2 single point on a slab, with a search for lower electronic states, 3 runs (64 to 74 atoms): 18 to 287 s each on 16 vCPUs (AMD EPYC).", "r²SCAN+rVV10 single point on a slab, with a search for lower electronic states, 2 runs (64 to 74 atoms): 101 to 219 s each on 16 vCPUs (AMD EPYC, Intel Xeon).", "optB88-vdW single point on a slab, with a search for lower electronic states, 2 runs (64 to 74 atoms): 40 to 81 s each on 16 vCPUs (AMD EPYC).", "RPBE single point on a slab, with a search for lower electronic states, 2 runs (64 to 74 atoms): 29 to 61 s each on 16 vCPUs (AMD EPYC).", "rev-vdW-DF2 force constants of an adsorbate by finite differences in the DFT code, 2 runs (74 atoms): 578 to 780 s each on 16 vCPUs (AMD EPYC)."]}